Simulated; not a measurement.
{"what": "Decomposition of Al(N(CH3)2)2(EtCp) in the gas", "formula": "AlC11H21N2", "abbreviations": {"EtCp": "ethylcyclopentadienyl, C7H9"}, "about": "The first step by which one uncharged molecule falls into two, in the gas, which competes with atomic layer deposition. Routes of several steps, chains of radicals, reactions between molecules and those on surfaces weren't searched, and any of them can be far faster. The molecule is a precursor, a co-reactant or a possible by-product of a cycle that deposits a conductor, and may never have been made. Formulas show which atoms are joined, and no multiple bonds.", "method": {"program": "The DFT code, in Gaussian basis sets, with all electrons and scalar relativity (X2C), but for the values that are marked as in plane waves.", "search": "The learned potential OrbMol-v2 searched each species' shapes, conformers and spins. It also ranked the breaking of every bond outside a ring, and the usual eliminations, in which an atom or group moves through a ring of up to six to another that then leaves. It sought the saddles of up to six with low products. DFT followed the loss of each ligand from a metal, and what the potential found likeliest of the rest. Retro-ene steps, those that break two bonds of a ring, and most within one alkyl group weren't searched.", "structures": "The lowest few forms of each low spin, and the saddles, were relaxed in PBE0-D3(BJ), which also gave the harmonic vibrations. That used x2c-TZVPPall on C and H, and the energies' basis on other atoms.", "energies": "Single points on those structures, each with a search for lower electronic states, in x2c-TZVPPall (quadruple zeta from K on) with added diffuse functions, and with no counterpoise correction. Open shells are unrestricted, and so is a singlet where that lowers it. Each species has the spin that is lowest in ωB97M-V, which is the main method, and a saddle has the molecule's. ωB97M(2) is a double hybrid, which can fail badly for a partly filled d shell.", "CCSD(T)": "On restricted Hartree–Fock orbitals, in x2c-TZVPPall, plus MP2's change on going to x2c-QZVPPall with added diffuse functions. Hf to Hg instead have cc-pwCVTZ-PP and cc-pwCVQZ-PP, with core potentials. The valence is correlated, with any shells just under it. It isn't extrapolated to a complete basis.", "plane_waves": "Four functionals that are used on metals' surfaces are shown for comparison, and enter no rate. They are PAW single points on the same structures and spins, with 10 Å or more between periodic images, and cutoffs centred on 510 or 570 eV. RPBE has no dispersion, and optB88-vdW is close kin to rev-vdW-DF2, so their agreement shows little.", "thermal_terms": "An ideal gas of rigid rotors with unscaled harmonic vibrations, in one conformer. The entropy of modes under about 100 cm⁻¹ is damped by Grimme's formula. All the methods share these terms, and the spin–orbit shift.", "charges_and_bond_orders": "Intrinsic charges come from the DFT code's own form of intrinsic atomic orbitals, and bond orders are Wiberg–Mayer indices in similar orbitals.", "rates": "A channel with a saddle has transition-state theory's rate, with no tunnelling. One without is a rough ceiling, as no path was calculated: the equilibrium constant, times the rate at which its products would rejoin at every collision of hard spheres 5 Å across. That ceiling and kT/h cap every channel. A barrier to rejoining, a change of spin or the need to line up can make the real rate lower by powers of ten. Each is then slowed to 100 Pa of N2 by Lindemann and Hinshelwood's formula, with strong collisions and harmonic states. They're forward rates alone, and an error of 10 kJ/mol changes one 8-fold at 300 °C. The shared entropies' error can be tenfold too, and isn't in the spread."}, "check_against_measurements": "A check on 9 measured activation energies (of β-hydride elimination from alkyls of B, Al and Ga, and of the decay of SiH4, Si2H6 and GeH4) missed its marks, as only 5 gave a saddle in PBE0. With ωB97M-V added for such saddles, 9 of the same cases give one, and ωB97M-V is off by a mean of 10 kJ/mol (6.3%), and most on Si2H6, whose saddle lies under its products. Its changes between like molecules are 83% off, and too few are clear for a verdict. On 36 measured main-group bond enthalpies (nearly all to H, halogens or alkyls, and none of them to Ga or In), ωB97M-V is off by a mean of 10 kJ/mol (3.1%), and passes the marks that were set beforehand. Those had too few cases like this molecule's fastest channel to check it. Against 5 measured rates of silanes' and aluminium alkyls' eliminations at high pressure, the rates were off by a mean factor of 18.1 in ωB97M-V, 19.8 in PBE0-D3(BJ) and 86.0 in r²SCAN-D4. As free-energy barriers, in ωB97M-V, 8 differences between them of over 0.2 eV (0.68 on average) were 29% off, and 100% had the right sign. So ωB97M-V missed our pass mark (tenfold, with differences under 50% off and 85% right in sign). No transition metal's rate was checked, nor the slowing at low pressure.", "searched": {"starts_of_the_molecule": 36, "channels_ranked_by_the_learned_potential": 27, "saddles_sought": 6, "saddles_that_it_found": 6}, "channels": [{"reaction": "Al(N(CH3)2)2(EtCp) → Al(cyclo[C(CHCH3)CHCHCHCH])(N(CH3)2) + HN(CH3)2", "how": "H moves from C to N through a ring of 5 atoms, and the bond between that N and Al breaks", "products_less_the_molecule": {"enthalpy_at_298_K_kJ_per_mol": {"ωB97M-V": 238.0, "PBE0-D3(BJ)": 227.4, "r²SCAN-D4": 228.7, "ωB97M(2)": 232.4, "CCSD(T)": 229.9}, "agreement": "They agree on its sign, and span 11 kJ/mol, or 4% of ωB97M-V's.", "the_same_in_plane_waves": {"rev-vdW-DF2": 208.4, "r²SCAN+rVV10": 231.8, "optB88-vdW": 213.5, "RPBE": 148.0}, "PBE0-D3(BJ)_entropy_at_298_K_and_1_bar_J_per_mol_K": 184}, "saddle": {"notes": "It's the lowest of 24 tries with the learned potential, refined in PBE0-D3(BJ). Only the potential's own saddle, which lies close by, was followed downhill to both sides. In ωB97M-V's enthalpy it lies below the separate products.", "over_the_molecule": {"enthalpy_at_298_K_kJ_per_mol": {"ωB97M-V": 152.4, "PBE0-D3(BJ)": 132.5, "r²SCAN-D4": 131.1, "ωB97M(2)": 151.3, "CCSD(T)": 150.7}, "agreement": "They agree on its sign, and span 21 kJ/mol, or 14% of ωB97M-V's.", "the_same_in_plane_waves": {"rev-vdW-DF2": 122.9, "r²SCAN+rVV10": 131.5, "optB88-vdW": 129.3, "RPBE": 124.3}, "PBE0-D3(BJ)_entropy_at_298_K_and_1_bar_J_per_mol_K": -9}, "in_PBE0-D3(BJ)": {"imaginary_wavenumber_cm⁻¹": 434, "breaking": [{"bond": "C–H", "length_Å": 1.656, "PBE0_order": 0.25}, {"bond": "Al–N", "length_Å": 1.961, "PBE0_order": 0.5}], "forming": [{"bond": "N–H", "length_Å": 1.151, "PBE0_order": 0.58}], "atoms_Å": "Al 0.000 0.000 0.000; C -2.786 1.947 2.414; H -3.178 1.707 3.404; H -1.812 2.425 2.574; H -3.440 2.721 1.988; C -2.677 0.708 1.566; H -1.249 -0.042 1.944; H -3.471 -0.026 1.680; C -2.109 0.787 0.283; C -1.156 1.776 -0.179; H -0.993 2.736 0.285; C -0.756 1.444 -1.533; H -0.096 2.036 -2.149; C -1.263 0.193 -1.835; H -1.071 -0.378 -2.732; C -1.986 -0.291 -0.678; H -2.571 -1.199 -0.654; C 0.582 0.279 2.895; H 1.580 -0.145 3.030; H 0.067 0.264 3.861; H 0.688 1.319 2.584; N -0.179 -0.463 1.897; C -0.314 -1.871 2.248; H -0.834 -1.981 3.206; H -0.899 -2.387 1.485; H 0.661 -2.357 2.325; C 2.153 -0.356 -1.863; H 1.420 0.107 -2.523; H 3.057 0.271 -1.876; H 2.430 -1.326 -2.301; N 1.633 -0.509 -0.528; C 2.615 -1.128 0.323; H 3.536 -0.530 0.385; H 2.907 -2.122 -0.049; H 2.243 -1.258 1.338"}}, "ceiling_on_the_forward_rate_at_300_°C": {"log10_per_s_in_100_Pa_of_N2": {"ωB97M-V": -2.2, "PBE0-D3(BJ)": -1.3, "r²SCAN-D4": -1.4, "ωB97M(2)": -1.7, "CCSD(T)": -1.5}, "in_ωB97M-V": {"at_high_pressure": {"log10_per_s": -2.2, "Arrhenius_energy_kJ_per_mol": 236, "log10_of_the_prefactor_per_s": 19.3}, "log10_of_the_share_of_10_Pa_of_this_reactant_that_this_step_alone_would_split_at_equilibrium": -4.0}}}, {"reaction": "Al(N(CH3)2)2(EtCp) → Al(cyclo[C(CH2CH2)CHCHCHCH])(N(CH3)2) + HN(CH3)2", "how": "H moves from C to N, in a form in which a ligand has partly or wholly let go of the metal", "products_less_the_molecule": {"enthalpy_at_298_K_kJ_per_mol": {"ωB97M-V": 138.9, "PBE0-D3(BJ)": 135.5, "r²SCAN-D4": 141.0, "ωB97M(2)": 137.5, "CCSD(T)": 139.4}, "agreement": "They agree on its sign, and span 6 kJ/mol, or 4% of ωB97M-V's.", "the_same_in_plane_waves": {"rev-vdW-DF2": 129.9, "r²SCAN+rVV10": 141.9, "optB88-vdW": 138.0, "RPBE": 81.5}, "PBE0-D3(BJ)_entropy_at_298_K_and_1_bar_J_per_mol_K": 165}, "saddle": {"notes": "It's the lowest of 24 tries with the learned potential, refined in PBE0-D3(BJ). Only the potential's own saddle, which lies close by, was followed downhill to both sides. At the saddle these bonds of the molecule are already open: Al–C (3.14 Å). So it may join an isomer of the molecule to a complex of the products. The opening's own barrier wasn't calculated, which makes the rate a ceiling for this route, and another molecule's saddle may be of another kind.", "over_the_molecule": {"enthalpy_at_298_K_kJ_per_mol": {"ωB97M-V": 163.0, "PBE0-D3(BJ)": 143.5, "r²SCAN-D4": 143.2, "ωB97M(2)": 162.6, "CCSD(T)": 161.1}, "agreement": "They agree on its sign, and span 20 kJ/mol, or 12% of ωB97M-V's.", "the_same_in_plane_waves": {"rev-vdW-DF2": 132.9, "r²SCAN+rVV10": 143.5, "optB88-vdW": 136.7, "RPBE": 131.6}, "PBE0-D3(BJ)_entropy_at_298_K_and_1_bar_J_per_mol_K": -7}, "in_PBE0-D3(BJ)": {"imaginary_wavenumber_cm⁻¹": 1449, "breaking": [{"bond": "C–H", "length_Å": 1.459, "PBE0_order": 0.38}, {"bond": "Al–N", "length_Å": 1.92, "PBE0_order": 0.5}], "forming": [{"bond": "N–H", "length_Å": 1.338, "PBE0_order": 0.39}], "atoms_Å": "Al 0.000 0.000 0.000; C -1.074 1.561 1.095; H -1.344 1.879 2.108; H -0.511 0.350 1.683; H -0.404 2.348 0.723; C -2.299 1.432 0.168; H -3.105 0.906 0.687; H -2.696 2.407 -0.125; C -1.876 0.653 -1.046; C -1.373 1.131 -2.249; H -1.328 2.174 -2.531; C -0.883 0.044 -3.016; H -0.417 0.126 -3.987; C -1.038 -1.117 -2.289; H -0.764 -2.114 -2.602; C -1.615 -0.781 -1.019; H -2.157 -1.477 -0.390; C 1.386 -0.725 2.450; H 2.027 -1.595 2.269; H 1.214 -0.657 3.531; H 1.931 0.162 2.124; N 0.131 -0.823 1.729; C -0.674 -1.941 2.169; H -0.801 -1.928 3.258; H -1.666 -1.901 1.718; H -0.222 -2.903 1.899; C 1.926 1.661 -1.338; H 1.186 2.439 -1.140; H 2.908 2.050 -1.031; H 1.959 1.515 -2.428; N 1.604 0.452 -0.631; C 2.584 -0.580 -0.850; H 3.582 -0.270 -0.508; H 2.674 -0.855 -1.913; H 2.324 -1.492 -0.303"}}, "ceiling_on_the_forward_rate_at_300_°C": {"log10_per_s_in_100_Pa_of_N2": {"ωB97M-V": -2.2, "PBE0-D3(BJ)": -0.4, "r²SCAN-D4": -0.4, "ωB97M(2)": -2.1, "CCSD(T)": -2.0}, "in_ωB97M-V": {"at_high_pressure": {"log10_per_s": -2.2, "Arrhenius_energy_kJ_per_mol": 167, "log10_of_the_prefactor_per_s": 13.0}, "log10_of_the_share_of_10_Pa_of_this_reactant_that_this_step_alone_would_split_at_equilibrium": -0.2}}}, {"reaction": "Al(N(CH3)2)2(EtCp) → AlH(N(CH3)2)(EtCp) + CH3NCH2", "how": "H moves from C to Al through a ring of 4 atoms, and the bond between that Al and N breaks", "products_less_the_molecule": {"enthalpy_at_298_K_kJ_per_mol": {"ωB97M-V": 150.5, "PBE0-D3(BJ)": 156.3, "r²SCAN-D4": 151.8, "ωB97M(2)": 148.0, "CCSD(T)": 146.7}, "agreement": "They agree on its sign, and span 10 kJ/mol, or 6% of ωB97M-V's.", "the_same_in_plane_waves": {"rev-vdW-DF2": 135.1, "r²SCAN+rVV10": 154.2, "optB88-vdW": 137.6, "RPBE": 82.2}, "PBE0-D3(BJ)_entropy_at_298_K_and_1_bar_J_per_mol_K": 187}, "saddle": {"notes": "It's the lowest of 40 tries with the learned potential, refined in PBE0-D3(BJ). Only the potential's own saddle, which lies close by, was followed downhill to both sides.", "over_the_molecule": {"enthalpy_at_298_K_kJ_per_mol": {"ωB97M-V": 182.0, "PBE0-D3(BJ)": 173.8, "r²SCAN-D4": 161.2, "ωB97M(2)": 182.2, "CCSD(T)": 179.8}, "agreement": "They agree on its sign, and span 21 kJ/mol, or 12% of ωB97M-V's.", "the_same_in_plane_waves": {"rev-vdW-DF2": 147.9, "r²SCAN+rVV10": 162.3, "optB88-vdW": 144.9, "RPBE": 139.8}, "PBE0-D3(BJ)_entropy_at_298_K_and_1_bar_J_per_mol_K": 5}, "in_PBE0-D3(BJ)": {"imaginary_wavenumber_cm⁻¹": 467, "breaking": [{"bond": "C–H", "length_Å": 1.853, "PBE0_order": 0.23}, {"bond": "Al–N", "length_Å": 1.989, "PBE0_order": 0.43}], "forming": [{"bond": "Al–H", "length_Å": 1.704, "PBE0_order": 0.53}], "atoms_Å": "Al 0.000 0.000 0.000; C -2.698 3.334 2.066; H -3.207 3.726 2.948; H -1.634 3.254 2.302; H -2.808 4.068 1.264; C -3.269 1.988 1.661; H -3.184 1.289 2.500; H -4.344 2.089 1.476; C -2.628 1.380 0.455; C -1.611 1.918 -0.316; H -1.153 2.888 -0.182; C -1.230 0.956 -1.320; H -0.705 1.183 -2.238; C -2.118 -0.173 -1.145; H -2.127 -1.057 -1.766; C -2.935 0.094 -0.063; H -3.656 -0.590 0.364; C 0.049 0.459 2.793; H 0.622 0.007 3.617; H -0.902 0.813 3.223; H 0.606 1.334 2.451; N -0.140 -0.475 1.717; C -0.845 -1.656 2.134; H -1.861 -1.437 2.501; H -0.945 -2.362 1.305; H -0.315 -2.173 2.947; C 1.888 1.969 -1.251; H 1.136 2.751 -1.165; H 2.871 2.438 -1.164; H 1.812 1.524 -2.251; N 1.711 0.996 -0.188; C 2.237 -0.191 -0.383; H 2.317 -0.863 0.465; H 2.845 -0.426 -1.259; H 0.785 -1.231 -0.879"}}, "forward_rate_at_300_°C": {"log10_per_s_in_100_Pa_of_N2": {"ωB97M-V": -3.4, "PBE0-D3(BJ)": -2.6, "r²SCAN-D4": -1.5, "ωB97M(2)": -3.4, "CCSD(T)": -3.2}, "in_ωB97M-V": {"at_high_pressure": {"log10_per_s": -3.4, "Arrhenius_energy_kJ_per_mol": 185, "log10_of_the_prefactor_per_s": 13.5}, "log10_of_the_share_of_10_Pa_of_this_reactant_that_this_step_alone_would_split_at_equilibrium": -0.2}}}, {"reaction": "Al(N(CH3)2)2(EtCp) → Al(N(CH3)2)2 + EtCp", "how": "a ligand leaves the metal", "products_less_the_molecule": {"enthalpy_at_298_K_kJ_per_mol": {"ωB97M-V": 332.4, "PBE0-D3(BJ)": 305.5, "r²SCAN-D4": 292.6, "ωB97M(2)": 320.9, "CCSD(T)": 313.6}, "agreement": "They agree on its sign, and span 40 kJ/mol, or 12% of ωB97M-V's.", "the_same_in_plane_waves": {"rev-vdW-DF2": 284.5, "r²SCAN+rVV10": 295.8, "optB88-vdW": 282.8, "RPBE": 218.0}, "PBE0-D3(BJ)_entropy_at_298_K_and_1_bar_J_per_mol_K": 214}, "ceiling_on_the_forward_rate_at_300_°C": {"log10_per_s_in_100_Pa_of_N2": {"ωB97M-V": -9.3, "PBE0-D3(BJ)": -6.8, "r²SCAN-D4": -5.6, "ωB97M(2)": -8.2, "CCSD(T)": -7.5}, "in_ωB97M-V": {"at_high_pressure": {"log10_per_s": -9.3, "Arrhenius_energy_kJ_per_mol": 332, "log10_of_the_prefactor_per_s": 21.0}, "log10_of_the_share_of_10_Pa_of_this_reactant_that_this_step_alone_would_split_at_equilibrium": -7.5}}}, {"reaction": "Al(N(CH3)2)2(EtCp) → Al(cyclo[C(CH2)CHCHCHCH])(N(CH3)2)2 + CH3", "how": "a covalent bond breaks", "products_less_the_molecule": {"enthalpy_at_298_K_kJ_per_mol": {"ωB97M-V": 329.6, "PBE0-D3(BJ)": 311.2, "r²SCAN-D4": 280.2, "ωB97M(2)": 330.4, "CCSD(T)": 319.3}, "agreement": "They agree on its sign, and span 50 kJ/mol, or 15% of ωB97M-V's.", "the_same_in_plane_waves": {"rev-vdW-DF2": 296.9, "r²SCAN+rVV10": 283.6, "optB88-vdW": 286.9, "RPBE": 248.5}, "PBE0-D3(BJ)_entropy_at_298_K_and_1_bar_J_per_mol_K": 183}, "ceiling_on_the_forward_rate_at_300_°C": {"log10_per_s_in_100_Pa_of_N2": {"ωB97M-V": -10.4, "PBE0-D3(BJ)": -8.7, "r²SCAN-D4": -5.9, "ωB97M(2)": -10.4, "CCSD(T)": -9.4}, "in_ωB97M-V": {"at_high_pressure": {"log10_per_s": -10.4, "Arrhenius_energy_kJ_per_mol": 331, "log10_of_the_prefactor_per_s": 19.8}, "log10_of_the_share_of_10_Pa_of_this_reactant_that_this_step_alone_would_split_at_equilibrium": -8.2}}}, {"reaction": "Al(N(CH3)2)2(EtCp) → Al(N(CH3)2)(EtCp) + N(CH3)2", "how": "a ligand leaves the metal", "products_less_the_molecule": {"enthalpy_at_298_K_kJ_per_mol": {"ωB97M-V": 367.9, "PBE0-D3(BJ)": 335.0, "r²SCAN-D4": 323.7, "ωB97M(2)": 361.1, "CCSD(T)": 359.6}, "agreement": "They agree on its sign, and span 44 kJ/mol, or 12% of ωB97M-V's.", "the_same_in_plane_waves": {"rev-vdW-DF2": 329.2, "r²SCAN+rVV10": 325.2, "optB88-vdW": 333.4, "RPBE": 261.8}, "PBE0-D3(BJ)_entropy_at_298_K_and_1_bar_J_per_mol_K": 211}, "ceiling_on_the_forward_rate_at_300_°C": {"log10_per_s_in_100_Pa_of_N2": {"ωB97M-V": -12.8, "PBE0-D3(BJ)": -9.8, "r²SCAN-D4": -8.8, "ωB97M(2)": -12.2, "CCSD(T)": -12.0}, "in_ωB97M-V": {"at_high_pressure": {"log10_per_s": -12.8, "Arrhenius_energy_kJ_per_mol": 364, "log10_of_the_prefactor_per_s": 20.4}, "log10_of_the_share_of_10_Pa_of_this_reactant_that_this_step_alone_would_split_at_equilibrium": -9.3}}}], "these_channels_together": {"conditions": "10 Pa of the vapour in 100 Pa of N2. In ωB97M-V at 300 °C the fastest is Al(N(CH3)2)2(EtCp) → Al(cyclo[C(CH2CH2)CHCHCHCH])(N(CH3)2) + HN(CH3)2, which has only a ceiling. It's for single molecules, with no oligomer counted.", "fastest_of_them_at_300_°C": {"ωB97M-V": "Al(N(CH3)2)2(EtCp) → Al(cyclo[C(CH2CH2)CHCHCHCH])(N(CH3)2) + HN(CH3)2", "PBE0-D3(BJ)": "Al(N(CH3)2)2(EtCp) → Al(cyclo[C(CH2CH2)CHCHCHCH])(N(CH3)2) + HN(CH3)2", "r²SCAN-D4": "Al(N(CH3)2)2(EtCp) → Al(cyclo[C(CH2CH2)CHCHCHCH])(N(CH3)2) + HN(CH3)2", "ωB97M(2)": "Al(N(CH3)2)2(EtCp) → Al(cyclo[C(CHCH3)CHCHCHCH])(N(CH3)2) + HN(CH3)2", "CCSD(T)": "Al(N(CH3)2)2(EtCp) → Al(cyclo[C(CHCH3)CHCHCHCH])(N(CH3)2) + HN(CH3)2"}, "log10_of_the_ceiling_on_the_forward_rate_per_s": {"100 °C": {"ωB97M-V": -10.3, "PBE0-D3(BJ)": -7.6, "r²SCAN-D4": -7.5, "ωB97M(2)": -10.2, "CCSD(T)": -10.0}, "200 °C": {"ωB97M-V": -5.3, "PBE0-D3(BJ)": -3.2, "r²SCAN-D4": -3.2, "ωB97M(2)": -5.3, "CCSD(T)": -5.1}, "300 °C": {"ωB97M-V": -1.9, "PBE0-D3(BJ)": -0.3, "r²SCAN-D4": -0.3, "ωB97M(2)": -1.6, "CCSD(T)": -1.4}, "400 °C": {"ωB97M-V": 1.0, "PBE0-D3(BJ)": 2.0, "r²SCAN-D4": 2.0, "ωB97M(2)": 1.1, "CCSD(T)": 1.2}}, "spread_across_methods_in_powers_of_ten": {"100 °C": 2.8, "200 °C": 2.2, "300 °C": 1.6, "400 °C": 1.0}, "°C_at_which_the_ceiling_on_the_forward_rate_reaches_0.01_per_s": {"ωB97M-V": 295, "PBE0-D3(BJ)": 240, "r²SCAN-D4": 235, "ωB97M(2)": 285, "CCSD(T)": 280}, "°C_at_which_Al(N(CH3)2)2(EtCp) → Al(cyclo[C(CH2CH2)CHCHCHCH])(N(CH3)2) + HN(CH3)2_alone_would_split_1%_of_10_Pa_of_its_reactant_at_equilibrium": {"ωB97M-V": 160, "PBE0-D3(BJ)": 150, "r²SCAN-D4": 165, "ωB97M(2)": 155, "CCSD(T)": 160}}, "species": [{"species": "Al(N(CH3)2)2(EtCp)", "spin_in_ωB97M-V": "singlet", "in_PBE0-D3(BJ)": {"ligands": [{"ligand": "EtCp", "count": 1, "distances_Å": {"Al–C": [2.228, 2.248, 2.264, 2.301, 2.301]}, "summed_bond_order": 0.99, "intrinsic_charge_e": -0.36}, {"ligand": "N(CH3)2", "count": 2, "distances_Å": {"Al–N": [1.805]}, "summed_bond_order": 0.8, "intrinsic_charge_e": -0.42}], "centre's_charge_e": {"intrinsic": 1.2, "Bader": 2.44}, "dipole_moment_D": 1.29, "highest_filled_level_eV": -5.54, "orbital_gap_eV": 5.3, "zero_point_energy_kJ_per_mol": 802.4, "entropy_at_298_K_J_per_mol_K": 544, "atoms_Å": "Al 0.000 0.000 0.000; C -1.873 2.393 2.000; H -2.403 2.761 2.880; H -0.946 1.920 2.331; H -1.613 3.260 1.389; C -2.730 1.403 1.227; H -3.007 0.571 1.878; H -3.669 1.884 0.935; C -2.079 0.853 -0.002; C -1.277 1.567 -0.937; H -1.014 2.612 -0.872; C -0.927 0.688 -1.991; H -0.287 0.925 -2.825; C -1.448 -0.579 -1.692; H -1.312 -1.478 -2.275; C -2.163 -0.478 -0.470; H -2.695 -1.280 0.017; C -0.867 -1.303 2.474; H -1.239 -0.714 3.329; H -0.446 -2.230 2.894; H -1.728 -1.588 1.871; N 0.107 -0.583 1.705; C 1.245 -0.250 2.528; H 1.754 -1.148 2.912; H 1.973 0.335 1.968; H 0.942 0.340 3.407; C 2.199 1.137 -1.523; H 1.487 1.948 -1.681; H 3.127 1.593 -1.146; H 2.440 0.708 -2.510; N 1.691 0.161 -0.602; C 2.678 -0.849 -0.317; H 3.585 -0.422 0.139; H 3.000 -1.375 -1.230; H 2.284 -1.596 0.373"}}, {"species": "Al(N(CH3)2)2", "spin_in_ωB97M-V": "doublet", "in_PBE0-D3(BJ)": {"ligands": [{"ligand": "N(CH3)2", "count": 2, "distances_Å": {"Al–N": [1.789]}, "summed_bond_order": 0.92, "intrinsic_charge_e": -0.38}], "centre's_charge_e": {"intrinsic": 0.76, "Bader": 1.62}, "atoms_Å": "Al 0.000 0.000 0.000; C -2.225 0.839 1.603; H -3.264 0.517 1.436; H -2.061 1.750 1.024; H -2.136 1.103 2.666; N -1.280 -0.186 1.235; C -1.411 -1.365 2.055; H -0.659 -2.112 1.786; H -1.284 -1.135 3.123; H -2.399 -1.833 1.939; C 0.889 1.719 -2.081; H 1.839 1.313 -1.725; H 0.797 1.467 -3.147; H 0.951 2.814 -2.011; N -0.213 1.198 -1.311; C -1.487 1.675 -1.792; H -1.624 1.444 -2.858; H -1.582 2.765 -1.682; H -2.311 1.211 -1.247"}}, {"species": "EtCp", "spin_in_ωB97M-V": "doublet", "in_PBE0-D3(BJ)": {"bond_lengths_Å": {"C–H": [1.08, 1.09, 1.1], "C–C": [1.35, 1.39, 1.4, 1.46, 1.48, 1.52]}, "atoms_Å": "C 0.000 0.000 0.000; H -0.843 0.594 -0.357; H 0.036 -0.917 -0.590; H 0.913 0.562 -0.199; C -0.134 -0.306 1.480; H -0.119 0.625 2.061; H 0.746 -0.861 1.832; C -1.345 -1.070 1.862; C -1.663 -1.466 3.232; H -1.051 -1.243 4.094; C -2.834 -2.144 3.212; H -3.352 -2.575 4.056; C -3.292 -2.197 1.829; H -4.203 -2.675 1.494; C -2.373 -1.539 1.029; H -2.433 -1.409 -0.040"}}, {"species": "Al(N(CH3)2)(EtCp)", "spin_in_ωB97M-V": "doublet", "in_PBE0-D3(BJ)": {"ligands": [{"ligand": "EtCp", "count": 1, "distances_Å": {"Al–C": [2.213, 2.213, 2.312, 2.322, 2.421]}, "summed_bond_order": 1.07, "intrinsic_charge_e": -0.35}, {"ligand": "N(CH3)2", "count": 1, "distances_Å": {"Al–N": [1.805]}, "summed_bond_order": 0.87, "intrinsic_charge_e": -0.4}], "centre's_charge_e": {"intrinsic": 0.76, "Bader": 1.67}, "atoms_Å": "Al 0.000 0.000 0.000; C -3.536 -1.230 1.814; H -4.097 -2.096 2.168; H -2.638 -1.137 2.428; H -4.153 -0.345 1.983; C -3.180 -1.384 0.346; H -2.607 -2.307 0.204; H -4.095 -1.508 -0.242; C -2.399 -0.241 -0.219; C -2.067 0.968 0.428; H -2.362 1.254 1.425; C -1.272 1.754 -0.450; H -0.877 2.736 -0.240; C -1.089 1.014 -1.638; H -0.522 1.323 -2.503; C -1.762 -0.225 -1.481; H -1.789 -1.022 -2.209; C 2.769 -0.211 0.500; H 2.364 -1.097 0.996; H 3.512 -0.552 -0.236; H 3.311 0.375 1.257; N 1.714 0.553 -0.117; C 2.214 1.728 -0.776; H 2.932 1.476 -1.572; H 2.736 2.399 -0.077; H 1.405 2.299 -1.235"}}, {"species": "N(CH3)2", "spin_in_ωB97M-V": "doublet", "in_PBE0-D3(BJ)": {"bond_lengths_Å": {"C–H": [1.09, 1.1], "C–N": [1.43]}, "atoms_Å": "C 0.000 0.000 0.000; H 0.303 0.885 -0.580; H 0.842 -0.690 0.051; H -0.813 -0.475 -0.570; N -0.434 0.366 1.310; C -1.540 1.269 1.267; H -2.394 0.826 0.733; H -1.858 1.538 2.274; H -1.280 2.189 0.720"}}, {"species": "Al(cyclo[C(CH2)CHCHCHCH])(N(CH3)2)2", "spin_in_ωB97M-V": "doublet", "in_PBE0-D3(BJ)": {"ligands": [{"ligand": "cyclo[C(CH2)CHCHCHCH]", "count": 1, "distances_Å": {"Al–C": [2.049, 2.225]}, "summed_bond_order": 0.72, "intrinsic_charge_e": -0.41}, {"ligand": "N(CH3)2", "count": 2, "distances_Å": {"Al–N": [1.781]}, "summed_bond_order": 0.86, "intrinsic_charge_e": -0.38}], "centre's_charge_e": {"intrinsic": 1.18, "Bader": 2.4}, "atoms_Å": "Al 0.000 0.000 0.000; C -2.492 -2.457 1.300; H -2.926 -2.657 2.270; H -2.154 -3.299 0.711; C -2.396 -1.158 0.823; C -2.795 0.027 1.499; H -3.166 0.056 2.513; C -2.579 1.128 0.680; H -2.765 2.159 0.945; C -2.042 0.697 -0.544; H -1.911 1.300 -1.433; C -1.852 -0.745 -0.461; H -1.800 -1.394 -1.326; C 0.676 0.313 -2.760; H -0.409 0.232 -2.852; H 1.115 -0.475 -3.388; H 0.973 1.276 -3.200; N 1.097 0.193 -1.390; C 2.532 0.237 -1.261; H 3.012 -0.548 -1.863; H 2.831 0.086 -0.223; H 2.947 1.198 -1.598; C 0.372 -0.615 2.799; H 1.288 -0.955 3.303; H -0.209 -0.040 3.536; H -0.213 -1.498 2.541; N 0.685 0.163 1.631; C 1.502 1.308 1.952; H 1.002 1.979 2.668; H 2.459 1.009 2.404; H 1.731 1.896 1.060"}}, {"species": "CH3", "spin_in_ωB97M-V": "doublet", "in_PBE0-D3(BJ)": {"bond_lengths_Å": {"C–H": [1.08]}, "atoms_Å": "C 0.000 0.000 0.000; H 0.208 0.568 0.894; H -0.318 -1.029 0.076; H 0.110 0.460 -0.970"}}, {"species": "Al(cyclo[C(CH2CH2)CHCHCHCH])(N(CH3)2)", "spin_in_ωB97M-V": "singlet", "in_PBE0-D3(BJ)": {"ligands": [{"ligand": "cyclo[C(CH2CH2)CHCHCHCH]", "count": 1, "distances_Å": {"Al–C": [1.997, 2.192, 2.224, 2.228, 2.318, 2.32]}, "summed_bond_order": 1.73, "intrinsic_charge_e": -0.79}, {"ligand": "N(CH3)2", "count": 1, "distances_Å": {"Al–N": [1.784]}, "summed_bond_order": 0.85, "intrinsic_charge_e": -0.39}], "centre's_charge_e": {"intrinsic": 1.18, "Bader": 2.37}, "atoms_Å": "Al 0.000 0.000 0.000; C -1.057 -1.457 -0.865; H -1.512 -2.178 -0.180; H -0.524 -2.042 -1.620; C -2.129 -0.518 -1.512; H -3.135 -0.746 -1.155; H -2.140 -0.607 -2.600; C -1.700 0.859 -1.085; C -1.809 1.274 0.266; H -2.566 0.943 0.962; C -0.718 2.131 0.570; H -0.538 2.622 1.515; C 0.077 2.242 -0.584; H 0.975 2.834 -0.682; C -0.522 1.452 -1.602; H -0.118 1.282 -2.590; C 2.303 0.627 1.647; H 3.341 0.584 1.284; H 1.944 1.646 1.497; H 2.335 0.444 2.731; N 1.461 -0.321 0.971; C 1.914 -1.678 1.153; H 2.933 -1.825 0.767; H 1.259 -2.378 0.630; H 1.926 -1.966 2.215"}}, {"species": "HN(CH3)2", "spin_in_ωB97M-V": "singlet", "in_PBE0-D3(BJ)": {"bond_lengths_Å": {"C–H": [1.09, 1.1], "C–N": [1.45], "N–H": [1.01]}, "atoms_Å": "C 0.000 0.000 0.000; H -0.868 -0.658 0.091; H -0.229 0.743 -0.765; H 0.844 -0.614 -0.354; N 0.241 0.653 1.266; H 0.952 1.363 1.157; C 0.626 -0.271 2.308; H 1.496 -0.897 2.051; H -0.209 -0.944 2.522; H 0.853 0.274 3.225"}}, {"species": "AlH(N(CH3)2)(EtCp)", "spin_in_ωB97M-V": "singlet", "in_PBE0-D3(BJ)": {"ligands": [{"ligand": "EtCp", "count": 1, "distances_Å": {"Al–C": [2.184, 2.186, 2.302, 2.303, 2.407]}, "summed_bond_order": 1.01, "intrinsic_charge_e": -0.37}, {"ligand": "N(CH3)2", "count": 1, "distances_Å": {"Al–N": [1.794]}, "summed_bond_order": 0.84, "intrinsic_charge_e": -0.4}, {"ligand": "H", "count": 1, "distances_Å": {"Al–H": [1.584]}, "summed_bond_order": 0.88, "intrinsic_charge_e": -0.25}], "centre's_charge_e": {"intrinsic": 1.02, "Bader": 2.35}, "atoms_Å": "Al 0.000 0.000 0.000; C 3.929 1.625 0.393; H 3.898 0.534 0.435; H 4.802 1.907 -0.197; H 4.076 1.998 1.408; C 2.660 2.185 -0.225; H 2.550 1.793 -1.242; H 2.746 3.271 -0.327; C 1.415 1.871 0.540; C 1.290 0.990 1.631; H 2.098 0.464 2.117; C -0.083 0.894 1.990; H -0.490 0.310 2.801; C -0.814 1.708 1.094; H -1.884 1.854 1.092; C 0.115 2.292 0.191; H -0.138 2.943 -0.632; C -2.454 -1.320 0.835; H -2.474 -2.273 1.385; H -2.462 -0.517 1.574; H -3.398 -1.259 0.273; N -1.311 -1.224 -0.029; C -1.293 -2.281 -1.008; H -1.259 -3.275 -0.537; H -2.187 -2.260 -1.649; H -0.418 -2.190 -1.656; H 1.029 -0.324 -1.161"}}, {"species": "CH3NCH2", "spin_in_ωB97M-V": "singlet", "in_PBE0-D3(BJ)": {"bond_lengths_Å": {"C–H": [1.09, 1.1], "C–N": [1.26, 1.44]}, "atoms_Å": "C 0.000 0.000 0.000; H 0.490 0.944 -0.275; H -1.029 0.052 0.350; N 0.572 -1.117 -0.072; C 1.933 -1.149 -0.540; H 2.561 -1.608 0.227; H 1.991 -1.792 -1.421; H 2.336 -0.158 -0.790"}}, {"species": "Al(cyclo[C(CHCH3)CHCHCHCH])(N(CH3)2)", "spin_in_ωB97M-V": "singlet", "in_PBE0-D3(BJ)": {"ligands": [{"ligand": "cyclo[C(CHCH3)CHCHCHCH]", "count": 1, "distances_Å": {"Al–C": [1.959, 1.998, 2.107]}, "summed_bond_order": 1.54, "intrinsic_charge_e": -0.8}, {"ligand": "N(CH3)2", "count": 1, "distances_Å": {"Al–N": [1.761]}, "summed_bond_order": 0.96, "intrinsic_charge_e": -0.33}], "centre's_charge_e": {"intrinsic": 1.14, "Bader": 2.31}, "atoms_Å": "Al 0.000 0.000 0.000; C -1.386 -2.685 -0.653; H -2.152 -3.062 -1.340; H -1.512 -3.210 0.295; H -0.415 -2.977 -1.064; C -1.486 -1.189 -0.466; H -2.439 -0.910 -0.006; C -1.215 -0.336 -1.689; C -0.724 -0.650 -2.930; H -0.691 -1.644 -3.356; C -0.194 0.535 -3.545; H 0.232 0.577 -4.539; C -0.277 1.573 -2.668; H 0.004 2.599 -2.861; C -0.866 1.094 -1.431; H -1.591 1.726 -0.910; C 2.538 1.083 0.608; H 2.187 1.798 -0.139; H 3.478 0.651 0.240; H 2.768 1.637 1.527; N 1.546 0.060 0.842; C 1.961 -0.916 1.820; H 2.876 -1.436 1.506; H 2.166 -0.450 2.793; H 1.185 -1.671 1.970"}}], "relaxed_again_in_plane_waves": {"method": "From the same search, relaxed in rev-vdW-DF2 with the spin held, and with vibrations by finite differences. Its entropy is harmonic, at 1 bar, with softer modes raised to 50 cm⁻¹.", "species": [{"species": "Al(N(CH3)2)2(EtCp)", "in_rev-vdW-DF2": {"spin": "singlet", "entropy_at_298_K_J_per_mol_K": 574, "wavenumbers_cm⁻¹_(imaginary_as_negative)": "31 44 59 76 87 112 115 118 134 176 191 198 227 234 248 254 263 286 301 311 341 381 390 442 580 599 621 667 681 724 767 768 781 834 867 901 964 978 982 988 1029 1041 1050 1055 1058 1059 1081 1083 1127 1128 1156 1162 1191 1218 1250 1259 1266 1300 1343 1356 1359 1394 1398 1419 1421 1423 1426 1428 1432 1434 1439 1443 1448 1453 1454 1471 1472 1486 2835 2846 2849 2856 2866 2872 2876 2882 2933 2939 2966 2982 2998 3006 3011 3013 3018 3101 3108 3113 3130"}}]}, "run_times": ["search over shapes, conformers and spins, with the learned potential OrbMol-v2, 6 runs (25 to 35 atoms): 136 to 282 s each on 16 vCPUs (AMD EPYC, Intel Xeon).", "rev-vdW-DF2 relaxations and vibrations in plane waves, in the DFT code (35 atoms): 3,009 s on 16 vCPUs (AMD EPYC).", "single points in four functionals in plane waves, in the DFT code, 10 runs (25 to 35 atoms): 94 to 253 s each on 16 vCPUs (AMD EPYC).", "PBE0-D3(BJ) relaxations and vibrations, in the DFT code, 4 runs (26 to 35 atoms): 264 to 657 s each on 16 vCPUs (AMD EPYC).", "single points in four functionals, with PBE0's charges and bond orders, in the DFT code, 7 runs (26 to 35 atoms): 101 to 191 s each on 16 vCPUs (AMD EPYC).", "survey of the ways to fall apart, with the learned potential OrbMol-v2 (35 atoms): 119 s on 16 vCPUs (Intel Xeon).", "CCSD(T) in a triple-zeta basis, and MP2 in a quadruple-zeta one, in the DFT code, 9 runs (25 to 35 atoms): 25 to 154 s each on one H200.", "search over shapes, conformers and spins, with the learned potential OrbMol-v2, 6 runs (4 to 19 atoms): 13 to 104 s each on 4 vCPUs (AMD EPYC, Intel Xeon).", "PBE0-D3(BJ) relaxations and vibrations, in the DFT code, 4 runs (16 to 25 atoms): 66 to 379 s each on 8 vCPUs (AMD EPYC).", "single points in four functionals, with PBE0's charges and bond orders, in the DFT code, 4 runs (16 to 25 atoms): 60 to 213 s each on 8 vCPUs (AMD EPYC).", "CCSD(T) in a triple-zeta basis, and MP2 in a quadruple-zeta one, in the DFT code, 2 runs (16 to 19 atoms): 427 to 1,501 s each on 16 vCPUs (AMD EPYC).", "single points in four functionals in plane waves, in the DFT code, 6 runs (4 to 19 atoms): 61 to 266 s each on 8 vCPUs (AMD EPYC).", "PBE0-D3(BJ) relaxations and vibrations, in the DFT code, 4 runs (4 to 10 atoms): 8 to 37 s each on 4 vCPUs (AMD EPYC).", "single points in four functionals, with PBE0's charges and bond orders, in the DFT code, 4 runs (4 to 10 atoms): 8 to 22 s each on 4 vCPUs (AMD EPYC).", "CCSD(T) in a triple-zeta basis, and MP2 in a quadruple-zeta one, in the DFT code, 3 runs (8 to 10 atoms): 8 to 25 s each on 8 vCPUs (AMD EPYC).", "CCSD(T) in a triple-zeta basis, and MP2 in a quadruple-zeta one, in the DFT code (4 atoms): 4 s on 4 vCPUs (AMD EPYC).", "search for a saddle point, with the learned potential OrbMol-v2, 6 runs (35 atoms): 598 to 1,437 s each on 16 vCPUs (AMD EPYC, Intel Xeon).", "single points in four functionals in plane waves, in the DFT code, in which at least one calculation stopped for want of memory, 2 runs (25 atoms): 89 to 90 s each on 8 vCPUs (AMD EPYC).", "PBE0-D3(BJ) saddle search and vibrations, in the DFT code, 3 runs (35 atoms): 204 to 269 s each on 16 vCPUs (AMD EPYC)."]}